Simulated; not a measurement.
{"formula": "Ca3Mn(SO4)2(OH)6·3H2O", "space_group": "P6_3/mmc", "property": "phonon spectrum", "method": {"name": "harmonic phonons by finite displacements in r²SCAN+U", "program": "The DFT code for the forces and phonopy 4.13 for the interpolation, with our own scripts for the force constants and sums", "known_error": "In our tests of r²SCAN on magnetic insulators, mostly with a U, the highest optical frequency at Γ, without any longitudinal shift, was typically 1% from the measured one and at worst 35% (17 crystals), and the entropy, which lacks the spins' part, up to 22% too low (4)."}, "notes": ["The force constants are from frozen waves at 4 distinct wavevectors, on a superlattice that is at least 16 Å across.", "The LO–TO splitting is from Born charges and ε∞ found by perturbation theory with PBEsol+U, on the crystal as relaxed in PBEsol+U, with a U of 3.9 eV on Mn, so the longitudinal modes and the highest frequency are less sure than the rest.", "The optical frequencies at Γ are without the shift of the longitudinal modes.", "The sums over the modes are given whether or not the crystal survives to each temperature, and leave out anharmonicity, thermal expansion and the spins' part.", "An instability between the calculated wavevectors could be missed, as could a weak one to a uniform strain.", "The Debye temperature is that of a Debye spectrum with the same mean frequency, and can lie far from the usual one, which rests on the sound waves.", "The dispersion's lines are in the reciprocal axes of the conventional cell, and run from Γ up to the wave that doubles the primitive cell. A point with * is interpolated, which is least sure for the lowest branches, and can make a real mode imaginary. At ζ = 0 the longitudinal modes have their shift for that direction. Only the lowest and the highest modes are listed, and … stands for the rest.", "The remaining notes are on the crystal's structure and ground state.", "The crystal's relaxation began in space group P-62c with 70 atoms in the primitive cell, and ended within 0.03 Å of the higher symmetry of space group P6_3/mmc.", "In our tests on oxides, the gap in r²SCAN with a U missed measured ones by 0.5 eV on average, and was about as often too wide as too narrow.", "r²SCAN+U can choose the wrong magnetic order, or give one to a crystal that really has none."], "caution": "The crystal's structure or ground state is in some doubt; see the notes after the results.", "values": {"has_imaginary_modes": false, "highest_frequency_cm-1": 3613, "optical_frequencies_at_gamma_cm-1": [61, 87, 89, 91, 91, 92, 92, 101, 111, 111, 119, 119, 124, 124, 126, 126, 129, 129, 129, 130, 133, 138, 138, 151, 153, 153, 158, 161, 161, 161, 168, 168, 169, 172, 172, 174, 176, 176, 201, 206, 206, 208, 211, 211, 218, 218, 222, 223, 223, 227, 245, 245, 249, 249, 254, 255, 255, 259, 259, 264, 268, 269, 271, 271, 275, 280, 284, 284, 287, 289, 289, 293, 293, 337, 337, 344, 344, 355, 355, 362, 362, 363, 363, 367, 367, 367, 367, 374, 380, 403, 411, 432, 438, 453, 453, 455, 455, 457, 457, 457, 457, 472, 472, 491, 491, 536, 536, 549, 557, 563, 563, 563, 571, 580, 591, 616, 616, 616, 618, 618, 621, 621, 621, 622, 622, 623, 631, 646, 647, 647, 668, 668, 704, 704, 714, 719, 745, 745, 759, 759, 760, 760, 784, 824, 841, 847, 847, 867, 867, 996, 999, 1013, 1013, 1015, 1015, 1015, 1016, 1027, 1028, 1031, 1031, 1046, 1046, 1057, 1057, 1120, 1134, 1142, 1145, 1145, 1150, 1150, 1154, 1154, 1164, 1164, 1182, 1651, 1651, 1658, 1658, 1698, 1699, 3513, 3513, 3513, 3513, 3517, 3517, 3519, 3519, 3520, 3520, 3520, 3520, 3522, 3523, 3531, 3531, 3532, 3532, 3538, 3541, 3571, 3582, 3589, 3590], "highest_longitudinal_frequency_at_gamma_cm-1": 3613, "frequencies_at_zone_boundary_cm-1": {"M": [53, 71, 76, 87, 87, 88, 93, 93, 96, 98, 107, 108, 112, 114, 116, 119, 119, 120, 124, 124, 127, 128, 133, 136, 138, 141, 144, 147, 147, 151, 162, 162, 162, 167, 167, 168, 169, 182, 182, 187, 191, 202, 203, 203, 210, 214, 221, 222, 225, 227, 228, 232, 235, 238, 241, 242, 248, 249, 250, 256, 257, 260, 261, 266, 266, 266, 268, 276, 281, 282, 282, 283, 286, 293, 295, 308, 337, 342, 343, 346, 355, 355, 362, 365, 365, 366, 368, 368, 374, 376, 388, 389, 398, 400, 408, 410, 453, 454, 455, 455, 456, 458, 459, 461, 473, 475, 491, 494, 532, 537, 547, 554, 559, 562, 573, 581, 591, 601, 616, 616, 617, 618, 620, 621, 622, 622, 623, 624, 626, 627, 627, 651, 661, 679, 704, 706, 707, 714, 720, 720, 729, 752, 763, 774, 776, 783, 828, 832, 848, 858, 865, 873, 1000, 1002, 1009, 1013, 1015, 1015, 1015, 1016, 1021, 1030, 1034, 1041, 1041, 1047, 1055, 1059, 1123, 1128, 1139, 1141, 1146, 1148, 1155, 1159, 1163, 1164, 1170, 1219, 1651, 1658, 1659, 1663, 1697, 1698, 3513, 3514, 3514, 3516, 3517, 3517, 3519, 3519, 3520, 3520, 3522, 3522, 3524, 3524, 3532, 3533, 3535, 3536, 3541, 3555, 3577, 3583, 3584, 3587], "A": [54, 54, 54, 54, 71, 71, 98, 98, 102, 102, 102, 102, 102, 102, 119, 119, 119, 119, 130, 130, 133, 133, 133, 133, 145, 145, 145, 145, 153, 153, 158, 158, 167, 167, 167, 167, 176, 176, 176, 176, 186, 186, 204, 204, 204, 204, 217, 217, 227, 227, 227, 227, 238, 238, 238, 238, 245, 245, 259, 259, 263, 263, 264, 264, 264, 264, 271, 271, 286, 286, 286, 286, 311, 311, 314, 314, 314, 314, 357, 357, 357, 357, 363, 363, 363, 363, 364, 364, 364, 364, 379, 379, 406, 406, 447, 447, 452, 452, 452, 452, 459, 459, 459, 459, 480, 480, 480, 480, 551, 551, 551, 551, 559, 559, 573, 573, 579, 579, 616, 616, 616, 616, 622, 622, 622, 622, 622, 622, 629, 629, 655, 655, 655, 655, 672, 672, 725, 725, 725, 725, 760, 760, 760, 760, 760, 760, 834, 834, 857, 857, 857, 857, 998, 998, 1015, 1015, 1016, 1016, 1021, 1021, 1021, 1021, 1028, 1028, 1053, 1053, 1053, 1053, 1137, 1137, 1146, 1146, 1146, 1146, 1160, 1160, 1160, 1160, 1180, 1180, 1654, 1654, 1654, 1654, 1698, 1698, 3513, 3513, 3513, 3513, 3518, 3518, 3518, 3518, 3520, 3520, 3520, 3520, 3523, 3523, 3532, 3532, 3532, 3532, 3540, 3540, 3575, 3575, 3605, 3605], "L": [65, 65, 85, 85, 88, 88, 89, 89, 91, 91, 100, 100, 112, 112, 119, 119, 130, 130, 132, 132, 135, 135, 138, 138, 141, 141, 149, 149, 152, 152, 162, 162, 166, 166, 168, 168, 171, 171, 172, 172, 182, 182, 207, 207, 214, 214, 221, 221, 223, 223, 230, 230, 236, 236, 240, 240, 241, 241, 254, 254, 262, 262, 263, 263, 270, 270, 270, 270, 282, 282, 286, 286, 286, 286, 314, 314, 319, 319, 356, 356, 356, 356, 363, 363, 364, 364, 366, 366, 375, 375, 396, 396, 399, 399, 406, 406, 451, 451, 454, 454, 458, 458, 463, 463, 480, 480, 482, 482, 547, 547, 556, 556, 558, 558, 568, 568, 595, 595, 616, 616, 619, 619, 621, 621, 622, 622, 623, 623, 626, 626, 636, 636, 683, 683, 689, 689, 714, 714, 715, 715, 759, 759, 764, 764, 768, 768, 834, 834, 860, 860, 861, 861, 1001, 1001, 1013, 1013, 1016, 1016, 1016, 1016, 1020, 1020, 1035, 1035, 1050, 1050, 1054, 1054, 1133, 1133, 1142, 1142, 1143, 1143, 1154, 1154, 1164, 1164, 1191, 1191, 1654, 1654, 1659, 1659, 1697, 1697, 3514, 3514, 3515, 3515, 3517, 3517, 3520, 3520, 3520, 3520, 3522, 3522, 3525, 3525, 3532, 3532, 3536, 3536, 3544, 3544, 3571, 3571, 3596, 3596]}, "dispersion_cm-1": {"(ζ, 0, 0)": {"ζ = 0": [0, 0, 0, 61, 87, 89, 91, 91, 92, 92, 101, 111, 111, 119, 119, 124, 126, 126, 127, 129, 129, 129, 130, 133, "…", 3568, 3571, 3582, 3589, 3590], "ζ = 1/4*": [35, 41, 64, 68, 87, 89, 90, 94, 96, 101, 102, 104, 107, 112, 119, "…", 3561, 3574, 3583, 3586, 3589], "ζ = 1/2": [53, 71, 76, 87, 87, 88, 93, 93, 96, 98, 107, 108, 112, 114, 116, "…", 3555, 3577, 3583, 3584, 3587]}, "(ζ, ζ, 0)": {"ζ = 0": [0, 0, 0, 61, 87, 89, 91, 91, 92, 92, 101, 111, 111, 119, 119, 124, 126, 126, 127, 129, 129, 129, 130, 133, "…", 3568, 3571, 3582, 3589, 3590], "ζ = 1/3*": [78, 78, 78, 85, 89, 89, 92, 92, 95, 95, 98, 107, 107, 116, 116, 116, 118, 118, 118, 126, 128, 136, 136, "…", 3534, 3540, 3540, 3553, 3580, 3580, 3586, 3586], "ζ = 1/2": [53, 71, 76, 87, 87, 88, 93, 93, 96, 98, 107, 108, 112, 114, 116, "…", 3555, 3577, 3583, 3584, 3587]}, "(0, 0, ζ)": {"ζ = 0": [0, 0, 0, 61, 87, 89, 91, 91, 92, 92, 101, 111, 111, 119, 119, 124, 124, 126, 126, 129, 129, 129, 130, 133, 138, 138, "…", 3541, 3571, 3589, 3590, 3613], "ζ = 1/4*": [28, 28, 55, 64, 78, 78, 80, 94, 95, 95, 100, 110, 110, 118, 118, 122, 122, 127, 130, 130, 130, 130, "…", 3541, 3571, 3581, 3598, 3611], "ζ = 1/2": [54, 54, 54, 54, 71, 71, 98, 98, 102, 102, 102, 102, 102, 102, 119, 119, 119, 119, 131, 131, 133, 133, 133, 133, 145, 145, 145, 145, 153, 153, 158, 158, 167, 167, 167, 167, 176, 176, 176, 176, 186, 186, 204, 204, 204, 204, "…", 3523, 3523, 3532, 3532, 3532, 3532, 3540, 3540, 3575, 3575, 3605, 3605]}}, "density_of_states": {"bin_width_cm-1": 200, "percent_of_modes": [20, 24, 12, 13, 3, 13, 0, 0, 3, 0, 0, 0, 0, 0, 0, 0, 0, 11, 0]}, "mean_frequency_cm-1": 866, "mean_frequency_by_element_cm-1": {"Ca": 207, "Mn": 347, "H": 1680, "S": 689, "O": 458}, "debye_temperature_of_the_mean_frequency_K": 1661, "widest_gap_cm-1": 1814, "branch_groups": [{"branches": 104, "range_cm-1": [0, 463], "kinetic_energy_percent": {"O": 66, "Ca": 17}}, {"branches": 4, "range_cm-1": [472, 494], "kinetic_energy_percent": {"O": 95}}, {"branches": 10, "range_cm-1": [532, 603], "kinetic_energy_percent": {"O": 56, "H": 22, "Mn": 20}}, {"branches": 28, "range_cm-1": [615, 784], "kinetic_energy_percent": {"H": 55, "O": 34}}, {"branches": 6, "range_cm-1": [824, 874], "kinetic_energy_percent": {"H": 92}}, {"branches": 16, "range_cm-1": [996, 1061], "kinetic_energy_percent": {"H": 63, "O": 34}}, {"branches": 12, "range_cm-1": [1120, 1219], "kinetic_energy_percent": {"O": 51, "S": 39, "H": 10}}, {"branches": 4, "range_cm-1": [1650, 1663], "kinetic_energy_percent": {"H": 92}}, {"branches": 2, "range_cm-1": [1697, 1699], "kinetic_energy_percent": {"H": 91}}, {"branches": 24, "range_cm-1": [3513, 3613], "kinetic_energy_percent": {"H": 94}}], "zero_point_energy_meV_per_atom": 161.0, "vibrational_free_energy_meV_per_atom": {"50 K": 161, "100 K": 160, "200 K": 153, "298 K": 142, "600 K": 78, "1000 K": -51}, "vibrational_entropy_J_per_K_mol_atoms": {"50 K": 0.8, "100 K": 3.4, "200 K": 9.1, "298 K": 14.0, "600 K": 25.6, "1000 K": 35.9}, "isochoric_heat_capacity_J_per_K_mol_atoms": {"50 K": 2.1, "100 K": 5.7, "200 K": 10.8, "298 K": 14.0, "600 K": 18.8, "1000 K": 21.1}, "isochoric_specific_heat_at_298_K_J_per_g_K": 0.938, "mean_on_site_force_constant_N_per_m": {"Ca": 120, "Mn": 532, "H": 267, "S": 1264, "O": 409}, "rms_displacement_along_one_axis_at_298_K_Å": {"Ca": 0.092, "Mn": 0.074, "H": 0.171, "S": 0.084, "O": 0.115}, "rms_displacement_along_one_axis_at_0_K_Å": {"Ca": 0.05, "Mn": 0.038, "H": 0.141, "S": 0.043, "O": 0.066}, "rms_displacement_by_axis_at_298_K_Å": {"Ca": {"c": 0.085, "perpendicular to c": 0.096}, "Mn": {"c": 0.063, "perpendicular to c": 0.079}, "H": {"c": 0.157, "perpendicular to c": 0.178}, "S": {"c": 0.074, "perpendicular to c": 0.089}, "O": {"c": 0.1, "perpendicular to c": 0.122}}}, "structure": {"cell": {"a": 8.484, "c": 10.794}, "sites": [["Ca", "6h", 0.1514, 0.3028, 0.25], ["Mn", "2a", 0, 0, 0], ["H", "12k", 0.156, 0.312, 0.5584], ["H", "12k", 0.4495, 0.899, 0.6808], ["S", "4f", "1/3", "2/3", 0.025], ["O", "4f", "1/3", "2/3", 0.6125], ["O", "6h", 0.5076, 0.0152, 0.25], ["O", "12k", 0.1017, 0.2034, 0.6105], ["O", "12k", 0.2381, 0.4762, 0.0683]], "relaxed_in": "r²SCAN+U (U = 1.7 eV on Mn)", "starting_structure": "a measured one from the Crystallography Open Database"}, "ground_state": {"method": "r²SCAN+U", "program": "dft", "energy_above_hull_meV_per_atom": 0, "magnetic_order": "antiferromagnetic", "kind_of_order_is_decided_in_this_method": false}, "notes_on_the_results": {"notes": ["The zone's boundary is listed only where a wave doubles the cell. The softest mode there has 57% of its kinetic energy on O, 20% on Ca and 12% on Mn, and moves the atoms mostly perpendicular to c. O moves furthest.", "The forces are those of its calculated antiferromagnetic order at 0 K.", "The remaining notes are on the crystal's structure and ground state.", "The magnetic order is undecided, since the lowest states are too close to rank with confidence.", "The gap depends on the order: in r²SCAN+U and on the same k-points, another state, with a net moment of 3.0 μB per formula unit, has a gap that is 0.18 eV narrower."]}, "run_times": {"this_property": ["r²SCAN+U single point, 102 runs (spin-polarised): from 32 s (70 atoms, 48 k-points) to 4.8 min (140 atoms, 24 k-points) on 16 vCPUs, summing to 3.6 h.", "PBEsol+U single point, 2 runs (70 atoms, spin-polarised): 16 s (3×3×3 k-mesh) and 23 s (100 k-points) on 16 vCPUs (AMD EPYC).", "PBEsol+U relaxation (70 atoms, 3×3×3 k-mesh, spin-polarised, 8 steps): 32 s on 16 vCPUs (AMD EPYC).", "PBEsol+U single point with band energies, 2 runs (70 atoms, 100 k-points, spin-polarised): 41 s (bands at 27 k-points) and 56 s (bands at 35 k-points) on 16 vCPUs (AMD EPYC).", "PBEsol+U DFPT permittivity and Born charges with their ground state (70 atoms, 48 k-points, further k-points of its own for the field's response, spin-polarised): 1.8 min on 16 vCPUs (AMD EPYC).", "phonopy, phonon spectrum and thermal properties from given force constants (70 atoms): 24 s on 4 vCPUs (AMD EPYC).", "phonopy, phonon density of states from given force constants (70 atoms): 9 s on 4 vCPUs (AMD EPYC).", "phonopy, phonon dispersion from given force constants (70 atoms): 4 s on 4 vCPUs (AMD EPYC).", "Together these used 59 vCPU-hours."]}}